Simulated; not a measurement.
{"formula": "ZrCrSi", "space_group": "Pnma", "property": "phonon-limited electrical resistivity", "method": {"name": "An attempt at harmonic phonons and their coupling to the electrons by linear response in r²SCAN, without spin–orbit coupling, and then at the Boltzmann equation, whose result our own script scales to the converged plasma energy", "program": "dft", "known_error": "In our tests it gave 0.35 to 1.6 times the measured resistivities of 37 compounds, and typically 0.85 times."}, "notes": ["By Drude's formula, the resistivity is scaled from the plasma energy on the Fermi surface's mesh to the converged one. The mean free path isn't scaled, and its change with the mesh isn't given. With an eighth of the points on the mesh for the Fermi surface, the resistivity comes out within 1%, and the wire's differs by under 1%. The full mesh's density of states is within 3% of the converged one. The phonons' own mesh wasn't refined. At q = (0, 0, 0.5), q = (0, 0.5, 0.5), q = (0.5, 0, 0) and q = (0.5, 0.5, 0) in the reciprocal axes of the cell that is given, where a distortion would double the primitive cell, the phonons are merely interpolated, so an instability there could be missed.", "The remaining notes are on the crystal's structure and ground state.", "A real form can lie above another if it is made at high pressure or temperature. DFT can also misrank two forms, as r²SCAN puts rutile above anatase, and hcp Co above bcc.", "r²SCAN puts the magnetic metals Cr, Fe and Co too low in energy beside many of their compounds, so one that has been made can seem unstable, most of all where that element is among its competing phases.", "r²SCAN can give a metal moments that are too large, or that the real one lacks, and can choose the wrong order.", "r²SCAN's large moments on Cr made several metals' volumes over 5% too large in our tests."], "caution": "Some of these results are doubtful; see the notes after them.", "structure": {"cell": {"a": 6.721, "b": 3.7, "c": 7.93}, "sites": [["Zr", "4c", 0.0324, 0.25, 0.1709], ["Cr", "4c", 0.1309, 0.25, 0.5586], ["Si", "4c", 0.2631, 0.25, 0.8643]], "relaxed_in": "r²SCAN", "starting_structure": "a calculated one from the Materials Project"}, "values": {"resistivity_300K_microohm_cm": null}, "ground_state": {"method": "r²SCAN", "program": "dft", "energy_above_hull_meV_per_atom": 25, "magnetic_order": "antiferromagnetic"}, "notes_on_the_results": {"notes": ["No value is given. The ground state has moments, which a run in PBEsol didn't keep, and this calculation is of the crystal without them.", "The run's numbers follow all the same. They may be far off.", "The DFT code relaxed the crystal again in r²SCAN, where its volume is 6.0% smaller and its cell's proportions change by 7%. Linear response gave its harmonic phonons and their coupling to the electrons, on a mesh that stands for a supercell 13 Å wide. The electrons' smearing of 0.4 eV, with which the phonons were calculated, can hide a weak charge-density wave. For the sums over the Fermi surface, the phonons and their coupling were interpolated onto a much denser mesh.", "By the Boltzmann equation, phonons give a perfect crystal 58.9 μΩ cm at 300 K, as the inverse of its mean conductivity. It is 49.8 along a, 67.9 along b and 62.2 along c.", "Carriers, in r²SCAN: a plasma energy of 2.53 eV, 0.52 states per eV per atom at the Fermi level, and a root mean square speed of 0.27 × 10⁶ m/s. The plasma energy is a root mean square over directions. It is 2.74 along a, 2.36 along b and 2.46 along c.", "Scattering: λ = 0.35, and λ_tr = 0.35 with each collision counted by how much it turns the current. Half of λ_tr comes from phonons under 23.0 meV. The lifetime, by Drude's formula, is 13.0 fs.", "In μΩ cm, the resistivity is 1207 λ_tr over the square of the plasma energy in eV, times 0.92 for how fully 300 K excites the phonons, and times 0.95 for the rest: the current favours the states that scatter least, and the bands change within kT of the Fermi level. With only the temperature and the phonons' excitation changed, as in Ziman's formula, it rises by 0.385% per K at 300 K, and falls to 6.74 μΩ cm at 77 K, where that formula errs high. Half of the resistivity at 77 K comes from phonons under 18.9 meV.", "The mean free path, weighted by the current, is 4.13 nm. A square wire 8 nm wide along a, the best of three directions at right angles, would have 73.0 μΩ cm, if its walls scatter every electron diffusely. Wires in other directions may differ: in our two tests on cubic metals, they gave up to 7% more in NiAl, and about twice as much in ReO₃.", "The remaining notes are on the crystal's structure and ground state.", "The crystal lies 25 meV per atom above another structure of this formula, one built by analogy with a form of ZrVSi, in space group P4/nmm."]}, "run_times": {"this_property": ["r²SCAN single point, 2 runs (12 atoms): 10 s (54 k-points) and 14 s (480 k-points) on 4 vCPUs.", "r²SCAN relaxation, 2 runs (12 atoms): 5 s (216 k-points, 4 steps) and 6 s (200 k-points, 6 steps) on 16 vCPUs (AMD EPYC).", "r²SCAN DFPT electron–phonon coupling with its ground state, Boltzmann resistivity and Eliashberg equations (12 atoms, 216 k-points, 8-point q-mesh, 4,096-point fine k- and q-mesh): 29 min on 60 vCPUs (AMD EPYC).", "Together these used 29 vCPU-hours."]}}